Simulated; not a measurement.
{"property": "how strain changes a point defect's energies", "host": "θ-phase CuAl2", "formula": "CuAl2", "defect": "Ga on a site of Cu", "symbol": "Ga_Cu", "method": "Plane-wave PAW DFT, in a supercell of 96 sites with 6×6×6 k-points, Methfessel–Paxton smearing of 0.2 eV and the defect's own symmetry, at 0 K and without vibrations, dispersion or spin–orbit coupling. It started on that site and was rattled and relaxed, and no other site was searched. PBEsol relaxed the atoms to 0.005 eV/Å without strain, and to 0.01 at each strain of the series. r²SCAN and RPBE each moved the atoms again, without strain. Each method has its own lattice and elastic constants, and its cutoff's middle is 390 eV in PBEsol, 450 eV in r²SCAN and 390 eV in RPBE. Each relaxed cell was searched for lower electronic states of that symmetry. A strained one starts from the unstrained structure and magnetic order, so another form may come lower under strain. Dipoles come from the stress less the perfect supercell's, averaged over the defect's own symmetry.", "known_error": "On about 4×4×4 k-points the main method (PBEsol, or RPBE in Fe, Co and Ni) missed 63 measured volumes of solutes and vacancies in elemental metals by just over 25% of their mean size on average, with every clear sign right, which narrowly fails a mark that was set beforehand. It was worst in iron and for both vacancies that were checked, whose contractions came out about twice the measured ones. No compound was checked. The series' departures from straight lines depend on the k-mesh, and are unsure.", "definitions": "Strain and stress are positive in tension. The conventional cell's a lies along x and its b in the plane of x and y, and tensors are listed as xx, yy, zz, yz, xz and xy. The elastic dipole is minus the formation energy's slope in the strain, with the atoms' chemical potentials fixed. The relaxation volume is that energy's slope in the pressure, where 1 Å³ is 6.24 meV/GPa. It's the crystal's change of volume at a fixed number of sites. An atom's listed neighbours are only its nearest, and may leave out bonds that are over about a tenth longer. Under biaxial strain the crystal is a film on the named plane with a free face, and under uniaxial stress a bar along the named direction with free sides, both by linear elasticity.", "notes": ["In this host the slopes under biaxial strain or uniaxial stress may depend on the k-mesh. In three of eight repeats on a finer k-mesh in non-cubic metals, a single defect's slope under biaxial strain or uniaxial stress moved by 12 to 17%, while its volume held."], "host_crystal": {"space_group": "I4/mcm", "a_b_c_Å": {"PBEsol": [5.999, 5.999, 4.818], "r²SCAN": [6.001, 6.001, 4.8], "RPBE": [6.107, 6.107, 4.913]}, "volume_per_atom_Å3": {"PBEsol": 14.45, "r²SCAN": 14.4, "RPBE": 15.27}, "bulk_modulus_GPa": {"PBEsol": 109, "r²SCAN": 114, "RPBE": 94}, "elastic_constants_in_PBEsol_GPa": {"C11": 186, "C12": 78, "C13": 65, "C33": 194, "C44": 33, "C66": 54}}, "structure_in_PBEsol": {"point_group_within_0.04_Å": "422", "in_words": "One Ga has 2 Cu at 2.40 Å and 8 Al at 2.66 Å, and lies on a site of Cu, which in the perfect crystal has 10 neighbours at a mean 2.53 Å.", "nearest_atoms_Å": ["Ga 0.00 0.00 0.00", "Cu 0.00 0.00 2.40", "Cu 0.00 0.00 -2.40", "Al 2.13 -0.98 1.25", "Al 2.13 0.98 -1.25", "Al 0.98 2.13 1.25", "Al -2.13 0.98 1.25", "Al -0.98 -2.13 1.25", "Al 0.98 -2.13 -1.25", "Al -0.98 2.13 -1.25", "Al -2.13 -0.98 -1.25"]}, "Bader_charges_and_volumes_in_PBEsol": "Ga -1.37 e and 20.8 Å³; the perfect host's Al +0.90 e and 11.9 Å³; the perfect host's Cu -1.81 e and 19.5 Å³", "elastic_dipole_eV": {"PBEsol": [4.1, 4.1, 5.7, 0.0, 0.0, 0.0], "r²SCAN": [4.2, 4.2, 6.1, 0.0, 0.0, 0.0], "RPBE": [3.8, 3.8, 5.1, 0.0, 0.0, 0.0]}, "relaxation_volume_Å3": {"PBEsol": 6.8, "r²SCAN": 6.8, "RPBE": 7.2}, "slopes_of_the_formation_energy": {"meV_per_%_of_biaxial_strain": {"(0 0 1)": {"PBEsol": -43, "r²SCAN": -42, "RPBE": -42}}, "meV_per_%_of_strain_under_uniaxial_stress": {"[1 0 0]": {"PBEsol": -14, "r²SCAN": -13, "RPBE": -14}}}, "agreement_of_the_methods": "Each of the defect's volumes and slopes has 3 methods. Of the 3 that aren't close to zero, they agree on every sign, and their range is a median 5% of the largest size.", "series_in_PBEsol": {"hydrostatic_pressure": {"volume_change_%": [-1.5, 0.0, 1.5], "pressure_GPa": [1.69, 0.0, -1.58], "defect": {"change_in_formation_energy_meV": [71, 0, -69], "mean_distance_from_Ga_to_its_2_nearest_Cu_Å": [2.383, 2.396, 2.408]}}, "biaxial_strain_on_(0 0 1)": {"strain_%": [-2.0, -1.0, 0.0, 1.0, 2.0], "stress_GPa": [-4.53, -2.26, 0.0, 2.13, 4.16], "volume_change_per_unit_strain": 1.33, "defect": {"change_in_formation_energy_meV": [131, 54, 0, -39, -80], "mean_distance_from_Ga_to_its_2_nearest_Cu_Å": [2.432, 2.414, 2.396, 2.378, 2.361]}}, "uniaxial_stress_along_[1 0 0]": {"strain_%": [-1.0, 0.0, 1.0], "stress_GPa": [-1.43, 0.0, 1.45], "volume_change_per_unit_strain": 0.44, "defect": {"change_in_formation_energy_meV": [18, 0, -10], "mean_distance_from_Ga_to_its_2_nearest_Cu_Å": [2.401, 2.396, 2.391]}}}, "run_times": ["PBEsol relaxation, in the DFT code (96 atoms): 10 s on 32 vCPUs (AMD EPYC).", "PBEsol relaxation and search for lower states of the perfect supercell, in the DFT code (96 atoms): 37 s on 32 vCPUs (AMD EPYC).", "PBEsol relaxation and search for lower states, in the DFT code (96 atoms): 86 s on 32 vCPUs (AMD EPYC).", "PBEsol relaxations and searches for lower states under strain of the perfect supercell, in the DFT code, 3 runs (96 atoms): 70 to 139 s each on 32 vCPUs (AMD EPYC).", "PBEsol relaxations and searches for lower states under strain, in the DFT code, 3 runs (96 atoms): 160 to 774 s each on 32 vCPUs (AMD EPYC, AMD EPYC 9755, Intel Xeon).", "r²SCAN relaxation and search for lower states of the perfect supercell, in the DFT code (96 atoms): 51 s on 32 vCPUs (AMD EPYC).", "r²SCAN relaxation and search for lower states, in the DFT code (96 atoms): 395 s on 32 vCPUs (AMD EPYC 9755).", "RPBE relaxation and search for lower states of the perfect supercell, in the DFT code (96 atoms): 33 s on 32 vCPUs (AMD EPYC).", "RPBE relaxation and search for lower states, in the DFT code (96 atoms): 257 s on 32 vCPUs (Intel Xeon)."]}